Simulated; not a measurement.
{"formula": "Y5Zn2Sb", "space_group": "I4/mcm", "property": "relaxed structure and formation energy", "method": {"name": "r²SCAN", "program": "dft", "known_error": "On alloys and other crystals with few anions or none in our tests, it missed measured formation enthalpies by 0.05 eV per atom and volumes by 1.5% on average. Its competing phases and elements may have used any of our builds. Put on one zero, their energies agreed within 0.13 meV per atom in nine of ten, but about one magnetic run in fifty ended in another state."}, "notes": ["A learned potential took the relaxation's first steps, and DFT finished it. No distortion of lower symmetry was looked for, except any that an order of spins or orbitals brings, so the crystal may be unstable against one.", "The values with spin–orbit coupling rest on a further run, with no atom moved. All the others leave it out.", "The hull is built from a list of measured and predicted phases of these elements, in the same method. Most of those were relaxed by a learned potential and then loosely by DFT, which in a few left the potential's cell as it was.", "In our tests the cohesive energies of 22 transition metals missed by 0.4 eV per atom on average, and a compound carries its elements' errors in proportion.", "The states at the Fermi level are averaged over about 0.1 eV.", "A label such as Y1 counts that element's sites, in the structure's order.", "The formation energy is relative to hcp Y (ferromagnetic in r²SCAN, unlike the real metal; the moments lower that metal by about 40 meV per Y atom), hcp Zn and rhombohedral Sb.", "Our list of phases has no other structure of this formula, so none was compared."], "values": {"formation_energy_eV_per_atom": -0.576, "energy_above_hull_meV_per_atom": 0, "cohesive_energy_eV_per_atom": 3.84, "band_gap_eV": 0.0, "states_at_fermi_level_per_eV_per_atom": 0.62, "unenhanced_sommerfeld_coefficient_mJ_per_K2_per_mol_of_atoms": 1.47, "density_g_per_cm3": 5.52, "volume_Å3_per_atom": 26.23, "magnetic_order": "none", "formation_energy_with_spin_orbit_eV_per_atom": -0.576, "band_gap_with_spin_orbit_eV": 0.0, "states_at_fermi_level_with_spin_orbit_per_eV_per_atom": 0.62, "dimensions_of_bonding": 3, "is_polar": false, "nearest_neighbours_Å": {"Y–Zn": 3.0, "Y–Sb": 3.21}, "neighbours": {"Y1": "4 Zn at 3.14 Å, 2 Sb at 3.21 Å and 8 Y at 3.57 Å", "Y2": "3 Zn (2 at 3.00 and 1 at 3.01 Å), 2 Sb at 3.35 Å and 7 Y at 3.48 to 3.72 Å", "Zn": "8 Y (4 at 3.00, 2 at 3.01 and 2 at 3.14 Å) and 1 Zn at 3.10 Å", "Sb": "10 Y (2 at 3.21 and 8 at 3.35 Å)"}, "lowest_mixture_of_other_formulas": [{"formula": "Y5ZnSb2", "space_group": "Pnma", "share_of_atoms": 0.5, "formation_energy_eV_per_atom": -0.834, "structure_is_by_analogy": true}, {"formula": "Y2Zn", "space_group": "Pnma", "share_of_atoms": 0.375, "formation_energy_eV_per_atom": -0.273, "structure_is_from": "OQMD"}, {"formula": "YZn", "space_group": "Pm-3m", "share_of_atoms": 0.125, "formation_energy_eV_per_atom": -0.385, "structure_is_from": "the Materials Project"}], "energy_above_that_mixture_meV_per_atom": -9}, "structure": {"cell": {"a": 8.083, "c": 12.848}, "sites": [["Y", "4c", 0, 0, 0], ["Y", "16l", 0.1558, 0.6558, 0.1434], ["Zn", "8h", 0.3643, 0.8643, 0], ["Sb", "4a", 0, 0, 0.25]], "relaxed_in": "r²SCAN", "before_relaxation": {"source": "a calculated one from the Alexandria database", "space_group": "I4/mcm", "cell": {"a": 8.13, "c": 12.795}, "sites": [["Y", "4c", 0, 0, 0], ["Y", "16l", 0.1549, 0.6549, 0.1441], ["Zn", "8h", 0.3624, 0.8624, 0], ["Sb", "4a", 0, 0, 0.25]]}}, "notes_on_the_results": {"notes": ["The relaxed crystal is itself among the listed phases, one from Alexandria.", "No lower state came from starting with parallel or opposed spins. The first, coarse run had moments, which died in the relaxation."]}, "run_times": {"relaxation_and_ground_state": ["The learned potential PET-MAD, first guess at the structure, which DFT may not use (16 atoms): 14 s on 4 vCPUs (Intel Xeon).", "r²SCAN single point, 4 runs (16 atoms): from 14 s (5×5×5 k-mesh, light settings) to 28 s (6×6×6 k-mesh) on 4 vCPUs, summing to 71 s.", "r²SCAN single point, 8 runs (spin-polarised, light settings): from 12 s to 37 s (both of those: 16 atoms, 5×5×5 k-mesh) on 16 vCPUs (AMD EPYC), summing to 2.9 min.", "r²SCAN relaxation, 2 runs (16 atoms, 5×5×5 k-mesh, spin-polarised, 4 steps): 79 s to 1.9 min each on 4 vCPUs.", "r²SCAN single point with band energies (16 atoms, 5×5×5 k-mesh, bands at 59 k-points): 32 s on 4 vCPUs (Intel Xeon).", "r²SCAN single point with density of states (16 atoms, 75 k-points, 600-point k-mesh for the density of states): 58 s on 4 vCPUs (Intel Xeon Platinum 8124M).", "r²SCAN+SOC single point with density of states (16 atoms, 75 k-points, 600-point k-mesh for the density of states): 48 s on 16 vCPUs (AMD EPYC).", "Together these used 83 vCPU-minutes."]}}